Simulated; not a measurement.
{"title": "A matched pair for the selective deposition of Ru: Ru(acac)₂(CO)₂, with SiMe₃(NMe₂) as the inhibitor, on Cu(111) and on SiOCH", "precursor": "Ru(acac)₂(CO)₂ [bis(acetylacetonato)dicarbonylruthenium]", "inhibitor": "SiMe₃(NMe₂) [(dimethylamino)trimethylsilane]", "co-reactant": "H₂ [hydrogen]", "series": ["Selective deposition: each precursor, after SiMe₃(NMe₂) [(dimethylamino)trimethylsilane], on two surfaces. The first is bare Cu(111), and the second is methylated amorphous SiO₂ (a model of SiOCH), with 2.8 Si–CH₃ and 1.4 OH per nm²", "Selective deposition: Ru(acac)₂(CO)₂ [bis(acetylacetonato)dicarbonylruthenium], after each inhibitor, on two surfaces. The first is bare Cu(111), and the second is methylated amorphous SiO₂ (a model of SiOCH), with 2.8 Si–CH₃ and 1.4 OH per nm²"], "method": "Plane-wave PAW DFT, on periodic slabs. Learned potentials quenched any glass and proposed the poses and paths, and r²SCAN+rVV10 refined the lowest, so it gives the structures, bond lengths and charges. The other functionals' energies are single points on those structures, with hybrids only where the slab has a gap. A lower pose or path may exist, and only a few sorts of first reaction were searched. On a layer those were up to three sorts at what is left of the surface, and one attack on the inhibitor.", "known_errors": "Such calculations failed our test of whether they predict a measured selectivity. A kinetic rule, which we fixed beforehand, turned their energies into a call of growth on one surface, on the other, or with no selectivity. It was right for 22 of 50 published cases (44%), where always saying “no selectivity” is right for 25. Of the 25 selective cases it got 6 and had 3 backwards, and it called 9 of the other 25 selective. Where all the functionals agreed it was right for 19 of 38. On 24 further cases it got 11, as does that same guess. This tests the slabs, the energies and that rule together, and says nothing of any one energy's accuracy. The simpler comparisons of rates that are given here weren't tested themselves, and neither they nor the methods' agreement should be read as a forecast of whether or where a film grows. Each surface is one small, ideal patch, which is taken to stay as it is. A rate is that of the most reactive site that was found, however scarce, so a face with few such sites can seem as reactive as one with many. Steps, grain boundaries, dirt, later reactions, the precursor's decomposition in the gas and the growth of nuclei are left out, so a ratio of first steps' rates isn't a film's selectivity. This method's transition states missed our check against measurements: r²SCAN+rVV10 put 18 of 19, mostly of small molecules on silicon and metals, lower against the gas than experiments do, and was off by 0.38 eV on average (76% of their mean size, or 3.7 decades in a rate at 250 °C), and rev-vdW-DF2 by 0.30 eV (59%). A second check judged r²SCAN+rVV10's mean errors by pass marks that we fixed beforehand. Its measurements are mostly of small molecules, and its desorptions mostly of weakly bound ones, near 200 K. The 55 free-energy barriers to desorption from metals were 22% off, mostly too high, which passes, but is no better than guessing one value for all (rev-vdW-DF2 was 30% off, mostly too low, and misses). Without Au and Ag r²SCAN+rVV10's error is 32%, which would miss. The 31 on bare oxides and graphite were 18% off, which passes (rev-vdW-DF2 was 29% off, and misses). The 20 prefactors of desorption were 1.5 decades off, mostly too high, which only just passes, but is no better than guessing one value for all. The 16 free-energy barriers to a first reaction on metals were 26% off, mostly too low, which misses (rev-vdW-DF2 was 26% off, mostly too low, and misses). The 14 free-energy barriers to a layer's decomposition on metals were 51% off, mostly too high, which misses, and is no better than guessing one value for all (rev-vdW-DF2 was 50% off, and misses). The worst was four times too high, in a perfect layer that left its fragments no free site, and 3 more layers gave no value. The 10 chances that a precursor reacts at a collision were 4.2 decades off, too high in 8, which misses, and is no better than guessing one value for all (rev-vdW-DF2 was 4.0 decades off, too high in 8, and misses). About half of those references are our estimates from the dose that saturates a face, whereas the calculation is for its best site. The 12 chances that H₂ or CH₄ reacts at a collision with a metal were 1.6 decades off, too high in 12, which passes (rev-vdW-DF2 was 1.0 decades off, too high in 10, and passes). The 43 full layers' densities were 27% off, which misses. On metals the outcome was right for 42 of 43 molecules that react on heating, and 18 of 27 that leave whole, which misses. Another 5 of its slowest cases hadn't ended. No rate was checked for a precursor of Mo, Ru or Hf, on a native oxide, or for any precursor on a layer. The SiOCH slab may not be in its lowest form. ", "definitions": "Energies are electronic ones, in eV, with no zero-point term. A binding energy, a top and a reaction energy count from the surface and the molecule apart, and are negative where they lie lower. A reaction's top is its highest saddle, or what stands in for one, and its products may lie higher still. Its barrier is that top above the whole molecule's bound state, as it's given. No barrier was searched between that state and the gas or a path's start, so the desorption barrier is taken as the binding's size. A reaction's values are those of the site where its path was followed, and its product may lie lower at another. A table of the fastest reaction's rates takes each method's own fastest at each temperature. But on a layer each reaction's way in from the gas was followed too, and gives the top where it's the harder step. A layer's loss counts from the intact layer, with any co-reactant apart. It's that of one of the better-held molecules, so a weaker one may go sooner, and the last ones later. A method that has no value for it is given r²SCAN+rVV10's in the fates. Those and the uptakes are a freshly dosed layer's, before any co-reactant. A star marks what is bound to the surface, and ·H a molecule or ligand that has taken up a hydrogen.", "rates": {"about": "Rates are by transition-state theory, from each named method's energies on r²SCAN+rVV10's structures, with a value for each temperature. The spread is the range of the methods' logarithms. rev-vdW-DF2 and optB88-vdW are close kin, so their agreement shows little. Gases are ideal, with their translation, rigid rotation, symmetry number and spin. Calculated vibrations are r²SCAN+rVV10's harmonic ones, of the whole molecule and of the surface's light atoms that it engages. A small imaginary one counts as real, and any under 50 cm⁻¹ is raised to that. Estimated vibrations come from a rule of ours, which turns a gas's rigid motions into soft vibrations and is fitted to calculated ones, so their prefactors are only typical ones. On 919 calculated states, most of them outside that fit, it misses the free energy's thermal part by 12% on average (about 13-fold in a rate at 280 °C), and by far more with bulky ligands, so it's shifted to match a like calculated state where there is one. For a bulky precursor that is bonded or reacting on an insulator's layer, that shift instead comes from fits of ours to how tightly its structure is held, made on about 4,000 calculated states. With each face left out in turn, they miss those states' thermal part by 5% on average (about threefold in a rate at 250 °C). They're less sure in the most crowded states, and at a top that is no saddle. Every site is taken to cover 0.2 nm², to match the calculated one, to ignore its neighbours and to trap each molecule that strikes it while it's empty. Desorption follows from that by detailed balance. “At once” marks a constant over kT/h, about 10¹³ s⁻¹, where this theory fails and no spread is given. A reaction's rate is how fast an unreacted site is converted for good, if that were its only reaction. A product can fall back until its by-product leaves, or until a further step uses it up, which is assumed to take a second. Only the time that a site spends unreacted is counted, so a rate can exceed that step's. A layer's group that leaves as a molecule counts as lost only once it's in the gas. An H atom that splits off an arriving molecule on a metal is assumed not to return. The rate includes the wait for a molecule, so it can't exceed the collisions, and methods that all reach that limit may still differ on the barrier. Tunnelling, other conformers and a weakly bound molecule's free gliding are left out, so the spread isn't the whole error. These are single steps on an ideal face, and not rates of growth.", "celsius": [150, 250, 350], "pressures_Pa": {"precursor": 10, "inhibitor": 100, "co-reactant": 100}}, "surfaces": {"Cu(111)": {"is": "bare Cu(111)", "work_function_eV": {"r²SCAN+rVV10": 4.94}}, "SiOCH": {"is": "methylated amorphous SiO₂ (a model of SiOCH), with 2.8 Si–CH₃ and 1.4 OH per nm²", "note": "This is one patch of 1.5 nm² of one glass, whose sites differ from each other and from other patches'. It has strained small rings, and hollows about 5 Å deep. Its methyls are all on top, where a real low-k film also has them inside, and often pores.", "slab's_band_edges_from_the_vacuum_eV": {"r²SCAN+rVV10": {"highest_filled": -7.73, "lowest_empty": -1.43}, "HSE06-D3(BJ)": {"highest_filled": -8.57, "lowest_empty": -1.24}}}}, "precursor_on_the_clean_surfaces": {"Cu(111)": {"cell": "1.48 nm², 108 atoms before the gas, 3×3 k-points and 540 eV", "doubts": ["Some of these results are doubtful; see the notes after them."], "whole_molecule": {"held_by": "3 bonds between its Ru and the face's Cu and 2 bonds between its O and the face's Cu", "shortest_distances_Å": {"its Ru to the face's Cu": 2.64, "its O to the face's Cu": 2.06}, "its_most_stretched_bond": "Ru–O, by 109%", "bader_charge_of_the_bound_molecule_e": -0.83, "binding_energy_eV": {"r²SCAN+rVV10": -1.9, "rev-vdW-DF2": -1.12, "optB88-vdW": -1.38, "spread": "0.78 eV (41%)"}, "vibrations": "calculated"}, "fastest_reaction_by_r²SCAN+rVV10_at_250_C": {"equation": "Ru(acac)₂(CO)₂ → Ru(acac)(CO)₂* + acac*", "doubts": ["Some of these results are doubtful; see the notes after them."], "sort": "scission of its Ru–acac bond", "lengths_at_its_top_Å": {"Ru–O, parting": 2.86}, "bader_charge_of_the_gas's_atoms_at_its_end_e": -1.14, "barrier_eV": {"r²SCAN+rVV10": 0.18, "rev-vdW-DF2": 0.23, "optB88-vdW": 0.25, "spread": "0.07 eV (39%)"}, "reaction_energy_eV": {"r²SCAN+rVV10": -2.13, "rev-vdW-DF2": -1.27, "optB88-vdW": -1.54, "spread": "0.86 eV (40%)"}, "vibrations": "calculated", "log10_prefactor_per_second_at_250_C": 12.6, "notes_on_the_results": {"doubts": ["By r²SCAN+rVV10 at 250 °C its product mostly falls back, so its rate rests on the assumed further step, and would be higher if that is quicker, as when its parts move apart on the metal or one of them desorbs.", "One of its bonds parts where no saddle was located, so its saddle is that of another stage.", "Its reaction energy is that of a lower form of the product, to which no way was calculated."]}}, "other_reactions": [{"equation": "Ru(acac)₂(CO)₂ → C₁₂H₁₃O₆Ru* + H*, by C–H scission", "doubts": ["Its top is the highest structure on the lowest way through all that DFT's search calculated, and may be no true saddle."], "r²SCAN+rVV10": {"reaction_energy_eV": -1.49}}], "notes_on_the_results": {"doubts": ["The bound molecule has a bond far longer than in the gas (Ru–O, by 109%), so it's only loosely called whole. Its binding, and the barriers that count from it, are those of a molecule that has already opened or partly come apart."]}}, "SiOCH": {"cell": "1.45 nm², 109 atoms before the gas, 1×1 k-points and 540 eV", "doubts": ["Some of these results are doubtful; see the notes after them."], "whole_molecule": {"held_by": "1 hydrogen bond between its O and the face's H", "shortest_distances_Å": {"its O to the face's H": 1.87}, "bader_charge_of_the_bound_molecule_e": 0.02, "binding_energy_eV": {"r²SCAN+rVV10": -1.08, "rev-vdW-DF2": -0.96, "optB88-vdW": -1.36, "HSE06-D3(BJ)": -1.18, "ωB97M-V": -1.18, "spread": "0.40 eV (37%)"}, "vibrations": "calculated", "desorption": {"log10_prefactor_per_second_at_250_C": 19.8, "log10_rate_constant_per_second": {"r²SCAN+rVV10": [8.1, 10.4, 11.9], "rev-vdW-DF2": [9.5, 11.5, 12.8], "optB88-vdW": [4.8, 7.7, 9.6], "HSE06-D3(BJ)": [6.9, 9.4, 11.0], "ωB97M-V": [7.0, 9.4, 11.1], "spread": [4.7, 3.8, 3.2]}}}, "fastest_reaction_by_r²SCAN+rVV10_at_250_C": {"equation": "O–H* + Ru(acac)₂(CO)₂ → O–Ru(acac)(CO)₂* + Hacac (one of its paths)", "sort": "exchange of its acac with the face's O–H", "lengths_at_its_top_Å": {"O–H, parting": 1.0, "H–O, forming": 1.51, "Ru–O, forming": 2.65}, "barrier_eV": {"r²SCAN+rVV10": 1.37, "rev-vdW-DF2": 1.34, "optB88-vdW": 1.33, "HSE06-D3(BJ)": 1.25, "ωB97M-V": 1.37, "spread": "0.12 eV (9%)"}, "reaction_energy_with_the_by_product_in_the_gas_eV": {"r²SCAN+rVV10": 0.92, "rev-vdW-DF2": 0.84, "optB88-vdW": 0.69, "HSE06-D3(BJ)": 0.62, "ωB97M-V": 0.91, "spread": "0.30 eV (33%)"}, "the_same_with_the_product_settled_to_a_lower_form_which_the_rates_do_not_use_eV": {"r²SCAN+rVV10": 0.8, "rev-vdW-DF2": 0.74, "optB88-vdW": 0.52, "HSE06-D3(BJ)": 0.44, "ωB97M-V": 0.71, "spread": "0.36 eV (45%)"}, "desorption_barrier_of_the_by_product_eV": {"r²SCAN+rVV10": 1.42, "rev-vdW-DF2": 1.21, "optB88-vdW": 1.48, "HSE06-D3(BJ)": 1.22, "ωB97M-V": 1.48, "spread": "0.27 eV (19%)"}, "vibrations": "calculated", "log10_prefactor_per_second_at_250_C": 12.7}, "other_reactions": [{"equation": "O–H* + Ru(acac)₂(CO)₂ → O–Ru(acac)(CO)₂* + Hacac (one of its paths)", "doubts": ["Some of these results are doubtful; see the notes after them."], "r²SCAN+rVV10": {"reaction_energy_with_the_by_product_in_the_gas_eV": 1.14, "the_same_with_the_product_settled_to_a_lower_form_which_the_rates_do_not_use_eV": 0.84}, "notes_on_the_results": {"doubts": ["Its rate has the by-product leave before the product takes its settled form. If the two go together, the reaction may last more readily than its rate says, by up to 2.6 decades in r²SCAN+rVV10 at 250 °C."]}}, {"equation": "Ru(acac)₂(CO)₂ → Ru(acac)₂(CO)* + CO", "r²SCAN+rVV10": {"reaction_energy_with_the_by_product_in_the_gas_eV": 0.68}}], "notes_on_the_results": {"doubts": ["D3's coefficients for Ru switch near these structures, by a step of about 0.10 eV for each such atom, so HSE06-D3(BJ)'s values are less sure."]}}}, "inhibitor_on_the_clean_surfaces": {"Cu(111)": {"cell": "0.88 nm², 64 atoms before the gas, 4×4 k-points and 510 eV", "whole_molecule": {"held_by": "no bond or hydrogen bond, going by distances", "shortest_distances_Å": {"its N to the face's Cu": 2.36}, "its_most_stretched_bond": "Si–N, by 4%", "bader_charge_of_the_bound_molecule_e": 0.0, "binding_energy_eV": {"r²SCAN+rVV10": -0.93, "rev-vdW-DF2": -0.66, "optB88-vdW": -0.81, "spread": "0.27 eV (29%)"}, "vibrations": "calculated", "desorption": {"log10_prefactor_per_second_at_250_C": 18.0, "log10_rate_constant_per_second": {"r²SCAN+rVV10": [7.8, 9.7, 11.0], "rev-vdW-DF2": [11.0, 12.4, "at once"], "optB88-vdW": [9.2, 10.9, 12.0], "spread": [3.2, 2.7, null]}}}, "fastest_reaction_by_r²SCAN+rVV10_at_250_C": {"equation": "SiMe₃(NMe₂) → C₅H₁₄NSi* + H*, by C–H scission", "doubts": ["Some of these results are doubtful; see the notes after them."], "sort": "scission of one of its C–H bonds", "lengths_at_its_top_Å": {"C–H, parting": 2.1}, "bader_charge_of_the_gas's_atoms_at_its_end_e": -0.26, "barrier_eV": {"r²SCAN+rVV10": 0.96, "rev-vdW-DF2": 0.87, "optB88-vdW": 0.94, "spread": "0.09 eV (9%)"}, "top_eV": {"r²SCAN+rVV10": 0.03, "rev-vdW-DF2": 0.21, "optB88-vdW": 0.13, "spread": "0.18 eV"}, "reaction_energy_eV": {"r²SCAN+rVV10": -0.37, "rev-vdW-DF2": -0.09, "optB88-vdW": -0.17, "spread": "0.28 eV (76%)"}, "vibrations": "calculated", "log10_prefactor_per_second_at_250_C": 13.2, "notes_on_the_results": {"doubts": ["By r²SCAN+rVV10 at 250 °C its H could return within a second, so its rate holds only if that H is carried off."]}}, "log10_rate_of_the_fastest_reaction_per_site_per_second": {"r²SCAN+rVV10": [0.8, 0.7, 0.7], "rev-vdW-DF2": [-1.3, -1.0, -0.8], "optB88-vdW": [-0.3, -0.2, -0.1], "spread": [2.1, 1.7, 1.5]}, "other_reactions": [{"equation": "SiMe₃(NMe₂) → SiMe₃* + NMe₂*", "r²SCAN+rVV10": {"reaction_energy_eV": -0.45}}]}, "SiOCH": {"cell": "1.45 nm², 109 atoms before the gas, 1×1 k-points and 540 eV", "whole_molecule": {"held_by": "1 hydrogen bond between its N and the face's H", "shortest_distances_Å": {"its N to the face's H": 1.68}, "bader_charge_of_the_bound_molecule_e": 0.08, "binding_energy_eV": {"r²SCAN+rVV10": -0.84, "rev-vdW-DF2": -0.79, "optB88-vdW": -0.98, "HSE06-D3(BJ)": -0.88, "ωB97M-V": -0.82, "spread": "0.19 eV (23%)"}, "vibrations": "calculated", "desorption": {"log10_prefactor_per_second_at_250_C": 18.2, "log10_rate_constant_per_second": {"r²SCAN+rVV10": [9.3, 11.0, 12.2], "rev-vdW-DF2": [9.9, 11.5, 12.6], "optB88-vdW": [7.6, 9.7, 11.0], "HSE06-D3(BJ)": [8.8, 10.6, 11.8], "ωB97M-V": [9.5, 11.2, 12.3], "spread": [2.3, 1.8, 1.6]}}}, "fastest_reaction_by_r²SCAN+rVV10_at_250_C": {"equation": "O–H* + SiMe₃(NMe₂) → O–SiMe₃* + HNMe₂", "sort": "exchange of its NMe₂ with the face's O–H", "lengths_at_its_top_Å": {"O–H, parting": 1.65, "H–N, forming": 1.05, "Si–O, forming": 2.31}, "barrier_eV": {"r²SCAN+rVV10": 0.56, "rev-vdW-DF2": 0.52, "optB88-vdW": 0.49, "HSE06-D3(BJ)": 0.58, "ωB97M-V": 0.5, "spread": "0.09 eV (16%)"}, "top_eV": {"r²SCAN+rVV10": -0.28, "rev-vdW-DF2": -0.27, "optB88-vdW": -0.49, "HSE06-D3(BJ)": -0.3, "ωB97M-V": -0.32, "spread": "0.22 eV (79%)"}, "reaction_energy_with_the_by_product_in_the_gas_eV": {"r²SCAN+rVV10": -1.0, "rev-vdW-DF2": -0.93, "optB88-vdW": -1.06, "HSE06-D3(BJ)": -1.07, "ωB97M-V": -1.02, "spread": "0.14 eV (14%)"}, "desorption_barrier_of_the_by_product_eV": {"r²SCAN+rVV10": 0.41, "rev-vdW-DF2": 0.4, "optB88-vdW": 0.57, "HSE06-D3(BJ)": 0.46, "ωB97M-V": 0.45, "spread": "0.17 eV (41%)"}, "vibrations": "calculated", "log10_prefactor_per_second_at_250_C": 11.9}, "log10_rate_of_the_fastest_reaction_per_site_per_second": {"r²SCAN+rVV10": [0.6, 0.3, 0.0], "rev-vdW-DF2": [0.5, 0.2, 0.0], "optB88-vdW": [3.0, 2.2, 1.7], "HSE06-D3(BJ)": [0.8, 0.4, 0.2], "ωB97M-V": [1.1, 0.6, 0.4], "spread": [2.5, 2.0, 1.7]}}}, "inhibitor_layers": {"Cu(111)": {"form": "a layer of SiC₅H₁₄N from SiMe₃(NMe₂), held by C–Cu bonds (SiMe₃(NMe₂) → SiC₅H₁₄N* + ½ H₂)", "height_Å": 6.2, "bonds_to_the_face": {"C–Cu": {"for_each_molecule": 1.5, "mean_Å": 2.17}, "N–Cu": {"for_each_molecule": 0.2, "mean_Å": 2.19}}, "share_of_the_face_hidden_from_above": 0.98, "widest_opening_from_above_Å": 0.5, "widest_opening_with_one_missing_Å": 5.2, "energy_of_adding_the_first_eV": {"r²SCAN+rVV10": -0.1, "rev-vdW-DF2": 0.21, "optB88-vdW": 0.15, "spread": "0.31 eV (310%)"}, "notes_on_the_results": {"doubts": ["By r²SCAN+rVV10 this form wouldn't be taken up in 100 s at 100 Pa and then stay for a second, between 100 and 300 °C, so the layer may not form.", "At 200 °C, with the inhibitor at 100 Pa and what it gives off at 0.1 Pa, this layer's free energy is about 2.2 eV a cell above that of the clean face, by r²SCAN+rVV10 and a lone molecule's thermal terms. So it would fill only with more of the inhibitor, or less of that gas."]}}, "SiOCH": {"form": "a layer of SiC₃H₉ from SiMe₃(NMe₂), held by Si–O bonds, in place of some of the face's H (SiMe₃(NMe₂) + H* → SiC₃H₉* + C₂H₇N)", "doubts": ["Some of these results are doubtful; see the notes after them."], "molecules_in_the_cell": 1, "molecules_per_nm2": 0.7, "height_Å": 3.1, "bonds_to_the_face": {"Si–O": {"for_each_molecule": 1.0, "mean_Å": 1.65}}, "share_of_the_face_hidden_from_above": 0.2, "widest_opening_from_above_Å": 10.4, "face's_protons_left_in_the_cell": {"O–H": 1}, "energy_of_adding_the_first_eV": {"r²SCAN+rVV10": -1.0, "rev-vdW-DF2": -0.94, "optB88-vdW": -1.09, "HSE06-D3(BJ)": -1.1, "ωB97M-V": -1.03, "spread": "0.16 eV (16%)"}, "loss_by_H₂": {"equation": "C₃H₉Si* + H₂ → C₃H₁₀Si + H*", "top_eV": {"r²SCAN+rVV10": 2.55, "rev-vdW-DF2": 2.48, "optB88-vdW": 2.53, "HSE06-D3(BJ)": 2.57, "ωB97M-V": 2.67, "spread": "0.19 eV (7%)"}, "reaction_energy_with_the_by_product_in_the_gas_eV": {"r²SCAN+rVV10": 1.37, "rev-vdW-DF2": 1.31, "optB88-vdW": 1.5, "HSE06-D3(BJ)": 1.38, "ωB97M-V": 1.38, "spread": "0.19 eV (14%)"}, "vibrations": "calculated", "log10_rate_per_molecule_per_second": {"r²SCAN+rVV10": [-27.3, -21.4, -17.4], "rev-vdW-DF2": [-26.5, -20.7, -16.8], "optB88-vdW": [-27.1, -21.2, -17.2], "HSE06-D3(BJ)": [-27.5, -21.5, -17.5], "ωB97M-V": [-28.8, -22.6, -18.4], "spread": [2.3, 1.9, 1.6]}}, "notes_on_the_results": {"doubts": ["The layer that we call full hides 20% of the face, not counting the face's own groups, and has an opening 10.4 Å wide. One more molecule can be added, and only our criterion on its energy stops the layer there."]}}}, "precursor_on_a_full_layer": {"Cu(111)": "It wasn't calculated, since this layer isn't shown to stay at any of these temperatures, by any of the methods.", "SiOCH": {"cell": "1.45 nm², with 121 atoms in the slab and its layer, 1×1 k-points and a cutoff of 540 eV", "doubts": ["Some of these results are doubtful; see the notes after them."], "whole_molecule": {"held_by": "no bond or hydrogen bond, going by distances", "shortest_distances_Å": {"its O to an inhibitor's H": 2.53}, "height_of_its_Ru_above_the_undisturbed_layer's_highest_heavy_atom_Å": 0.9, "bader_charge_of_the_bound_molecule_e": 0.01, "binding_energy_eV": {"r²SCAN+rVV10": -0.96, "rev-vdW-DF2": -0.9, "optB88-vdW": -1.3, "HSE06-D3(BJ)": -1.09, "ωB97M-V": -1.05, "spread": "0.40 eV (42%)"}, "vibrations": "estimated", "desorption": {"log10_prefactor_per_second_at_250_C": 18.7, "log10_rate_constant_per_second": {"r²SCAN+rVV10": [8.6, 10.6, 11.9], "rev-vdW-DF2": [9.3, 11.1, 12.3], "optB88-vdW": [4.5, 7.2, 9.1], "HSE06-D3(BJ)": [7.1, 9.3, 10.8], "ωB97M-V": [7.6, 9.7, 11.1], "spread": [4.8, 3.9, 3.2]}}}, "fastest_reaction_by_r²SCAN+rVV10_at_250_C": {"equation": "Ru(acac)₂(CO)₂ → Ru(acac)₂(CO)* + CO", "sort": "loss of its CO to the gas", "lengths_at_its_top_Å": {"Ru–C, parting": 3.39, "Ru–O, forming": 3.74}, "barrier_eV": {"r²SCAN+rVV10": 2.25, "rev-vdW-DF2": 2.27, "optB88-vdW": 2.14, "HSE06-D3(BJ)": 2.0, "ωB97M-V": 1.74, "spread": "0.53 eV (24%)"}, "top_eV": {"r²SCAN+rVV10": 1.29, "rev-vdW-DF2": 1.36, "optB88-vdW": 0.83, "HSE06-D3(BJ)": 0.91, "ωB97M-V": 0.69, "spread": "0.67 eV (52%)"}, "reaction_energy_with_the_by_product_in_the_gas_eV": {"r²SCAN+rVV10": 1.36, "rev-vdW-DF2": 1.45, "optB88-vdW": 1.0, "HSE06-D3(BJ)": 1.17, "ωB97M-V": 0.7, "spread": "0.75 eV (55%)"}, "desorption_barrier_of_the_by_product_eV": {"r²SCAN+rVV10": 0.23, "rev-vdW-DF2": 0.21, "optB88-vdW": 0.31, "HSE06-D3(BJ)": 0.26, "ωB97M-V": 0.26, "spread": "0.10 eV (43%)"}, "vibrations": "estimated", "log10_prefactor_per_second_at_250_C": 12.2}, "log10_rate_of_the_fastest_reaction_per_site_per_second": {"r²SCAN+rVV10": [-18.6, -15.6, -13.5], "rev-vdW-DF2": [-19.5, -16.3, -14.1], "optB88-vdW": [-13.5, -11.3, -9.9], "HSE06-D3(BJ)": [-15.2, -12.7, -11.0], "ωB97M-V": [-11.4, -9.8, -8.6], "spread": [8.1, 6.5, 5.5]}, "other_reactions": [{"equation": "O–[C₃H₉Si]* + Ru(acac)₂(CO)₂ → O–Ru(acac)(CO)₂* + [C₃H₉Si]acac, where the inhibitor's group is in square brackets", "r²SCAN+rVV10": {"top_eV": 2.4, "reaction_energy_with_the_by_product_in_the_gas_eV": 1.91}}], "notes_on_the_results": {"doubts": ["D3's coefficients for Ru switch near these structures, by a step of about 0.11 eV for each such atom, so HSE06-D3(BJ)'s values are less sure."]}}}, "precursor_on_a_layer_with_one_molecule_missing": {"Cu(111)": "It wasn't calculated, since this layer isn't shown to stay at any of these temperatures, by any of the methods.", "SiOCH": "The cell holds one molecule, so this is the clean surface."}, "comparison": {"about": "These are calculated steps on ideal slabs, and no forecast of whether or where a film grows, even where the methods agree. A rule that we built on such steps called 22 of 50 published cases of selective deposition rightly (44%), where always saying “no selectivity” gets 25. What follows comes from the same states as the rates above. The precursor's uptake is how often an empty site gains it for at least a second. Where the bound molecule stays that long, every collision is assumed to count, less any that a calculated saddle before that state turns back. Otherwise it's the collisions times the chance of its likeliest reaction that leaves its central atom there. It has a range where a product can fall back or carry that atom off, or where the whole molecule, if it ignored its neighbours, would fill most sites but leaves within a second, as the further step that uses that state up takes a second or no time. Where r²SCAN+rVV10 has a by-product leave within that second, its calculated exit is the further step, and gives no range. By our own criterion the inhibitor stays where a lone molecule takes the layer's form within 100 s at 100 Pa, and then can't return to the gas within a second. A form that loses an H to a metal, or an acidic one to a bare metallic nitride's N or a metal's adsorbed O (whose hop to the metal is assumed), stays instead unless it's over 0.2 eV uphill in free energy, with that H adsorbed or gone as H₂ at 0.1 Pa, and always where we lack the H's energy. The layer is then taken to be complete, unless heat removes one of its molecules, or takes one over the top of a scission on a metal (other than a β hydrogen's), within a second, which may only thin it, and the precursor then has no rate. Nor has it where a form that wouldn't last crosses such a top, or loses one of two fragments other than H, sooner than it returns to the gas. Otherwise, where no form stays the surface is taken to be clean, though a few molecules may still break there, and where only another form does, whose layer wasn't calculated, the precursor has no rate. A layer is full by our own cut-off on what a further molecule gains, and a missing molecule's site is as it was before the inhibitor came. Further bonds, cross-links and reactions of a molecule's leftover ligands are left out, and only a few sorts of loss were searched. A form that has given off a by-product is assumed not to return, though on a hydroxylated oxide it might, by taking a neighbouring OH's proton.", "the_inhibitor's_fate": {"Cu(111)": {"r²SCAN+rVV10": ["doesn't stay", "doesn't stay", "doesn't stay"], "rev-vdW-DF2": ["doesn't stay", "doesn't stay", "doesn't stay"], "optB88-vdW": ["doesn't stay", "doesn't stay", "doesn't stay"]}, "SiOCH": {"note": "These leave out its decomposition, which has no calculated rate.", "r²SCAN+rVV10": ["stays", "stays", "stays"], "rev-vdW-DF2": ["stays", "stays", "stays"], "optB88-vdW": ["stays", "stays", "stays"], "HSE06-D3(BJ)": ["stays", "stays", "stays"], "ωB97M-V": ["stays", "stays", "stays"]}}, "log10_of_the_precursor's_uptake_on_Cu(111)_over_that_on_SiOCH": {"without the inhibitor": {"r²SCAN+rVV10": ["10.5 to 12.1", 10.6, 9.6], "rev-vdW-DF2": ["9.2 to 12.4", "5.4 to 11.4", "3.6 to 10.6"], "optB88-vdW": ["6.2 to 8.9", "4.5 to 7.9", "1.7 to 7.4"], "spread": [4.3, 6.1, 7.9]}}, "at_250_C": {"the inhibitor": "By r²SCAN+rVV10, on Cu(111) the inhibitor doesn't stay, and on SiOCH it stays. On SiOCH one more molecule would still lower the free energy, by about 0.4 eV, so a real layer may be denser, and may block better. On SiOCH the layer that we call full hides only 20% of the face, not counting any groups of the face's own. On SiOCH no rate is given for the layer's loss by heat.", "without the inhibitor": "By r²SCAN+rVV10, on Cu(111) the precursor is taken up by reacting (Ru(acac)₂(CO)₂ → Ru(acac)(CO)₂* + acac*), at about 10^4 s⁻¹. On Cu(111) that uptake is an empty site's, but most sites hold the whole molecule, and so react at about 10^3 s⁻¹. On Cu(111) part of that reaction's way has no calculated top, so the rate may be too high. On SiOCH the precursor is taken up by reacting (O–H* + Ru(acac)₂(CO)₂ → O–Ru(acac)(CO)₂* + Hacac (one of its paths)), at about 10^-7 s⁻¹. Its calculated uptake is at least tenfold faster on Cu(111) by all 3 methods."}}, "run_times": {"about": "Measured hours of all the calculations that this pair draws on, most of which other records share. A card is a GPU.", "programs": ["dft", "dft", "PET-MAD-S 1.6.0", "dft-python", "simple-dftd3 1.7"], "r²SCAN+rVV10": {"core_hours": 3151.01}, "rev-vdW-DF2": {"core_hours": 198.51}, "optB88-vdW": {"core_hours": 163.73}, "HSE06-D3(BJ)": {"core_hours": 43.03, "card_hours": 0.09}, "ωB97M-V": {"core_hours": 212.43, "card_hours": 0.18}, "searches, and other runs": {"core_hours": 716.23, "card_hours": 0.19}}}